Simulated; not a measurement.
{"formula": "KLi2SbI6", "space_group": "R-3", "property": "spin–orbit splittings at the band edges", "method": {"name": "r²SCAN with spin–orbit coupling", "program": "dft", "known_error": "In our tests on 11 semiconductors with no atom heavier than tellurium, r²SCAN's split-off energies were typically 5% under the measured ones (in Carrier and Wei, arXiv:cond-mat/0403409), while its gaps are usually too narrow, and its spin splittings have had only one test against measurement (Sakano et al., arXiv:1205.3005)."}, "notes": ["The bands, and so the gap, were made self-consistent with spin–orbit coupling, with no atom moved.", "The crystal has an inversion, which with time reversal keeps every level twofold, so no band's spins are split.", "Coordinates of k are in the reciprocal axes of the conventional cell.", "The remaining notes are on the crystal's structure and ground state.", "The gap of a halide in r²SCAN+rVV10 is typically 25 to 35% too narrow, by our tests.", "With spin–orbit coupling a gap in r²SCAN+rVV10 is usually too narrow, so it needn't be nearer the real one than the gap without."], "structure": {"cell": {"a": 7.444, "c": 24.373}, "sites": [["K", "3a", 0, 0, 0], ["Li", "6c", 0, 0, 0.1676], ["Sb", "3b", 0, 0, 0.5], ["I", "18f", -0.003, 0.3241, 0.7632]], "relaxed_in": "r²SCAN+rVV10", "starting_structure": "a calculated one from the Alexandria database"}, "values": {"r²SCAN_gap_without_the_coupling_eV": 2.92, "r²SCAN_gap_with_the_coupling_eV": 2.61, "valence_top_at": "near k = (0.18, 0.08, 0.23)", "conduction_bottom_at": "near k = (0, 0, 1)", "valence_spin_splitting_meV": 0, "valence_spin_splitting_coefficient_α_eV_Å": 0, "conduction_split_off_energy_eV": 0.38, "conduction_spin_splitting_meV": 0, "conduction_spin_splitting_coefficient_α_eV_Å": 0}, "ground_state": {"method": "r²SCAN+rVV10", "program": "dft", "energy_above_hull_meV_per_atom": 26, "magnetic_order": "none"}, "notes_on_the_results": {"notes": ["Without the coupling, the conduction edge at the zone-boundary point k = (0.5, 0, 0.5) has three levels within 248 meV. With it, the second pair of levels there lies 357 meV higher than the first, and the third 495 meV higher. That fits one threefold level which the crystal field has split, with a split-off energy of 385 meV, though the levels' orbitals weren't examined.", "Without the coupling, the valence edge isn't a threefold level that lies clear of the other bands, so it gets no split-off energy."]}, "run_times": {"this_property": ["r²SCAN single point, 2 runs (10 atoms): 11 s (25 k-points) and 16 s (100 k-points) on 4 vCPUs (Intel Xeon).", "r²SCAN single point with band energies, 3 runs (10 atoms, 25 k-points): from 22 s (bands at 41 k-points) to 36 s (bands at 30 k-points) on 4 vCPUs (Intel Xeon), summing to 86 s.", "r²SCAN+SOC single point with band energies (10 atoms, 25 k-points, with a search for the band edges over many further k-points): 15 s on 16 vCPUs (Intel Xeon).", "Together these used 12 vCPU-minutes."]}}